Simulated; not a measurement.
{"formula": "Sc2Cr4Ga3C3", "space_group": "C2/c", "property": "relaxed structure and formation energy", "method": {"name": "r²SCAN", "program": "dft", "known_error": "On magnetic metals in our tests, it missed measured formation enthalpies by 0.08 eV per atom and volumes by 2% on average. Its competing phases and elements may have used any of our builds. Put on one zero, their energies agreed within 0.13 meV per atom in nine of ten, but about one magnetic run in fifty ended in another state."}, "notes": ["A learned potential took the relaxation's first steps, and DFT finished it. No distortion of lower symmetry was looked for, except any that an order of spins or orbitals brings, so the crystal may be unstable against one.", "The hull is built from a list of measured and predicted phases of these elements, in the same method. Most of those were relaxed by a learned potential and then loosely by DFT, which in a few left the potential's cell as it was.", "In our tests the cohesive energies of 22 transition metals missed by 0.4 eV per atom on average, and a compound carries its elements' errors in proportion.", "The states at the Fermi level are averaged over about 0.1 eV.", "A label such as Cr1 counts that element's sites, in the structure's order.", "Our list of phases has no other structure of this formula, so none was compared.", "r²SCAN puts the magnetic metals Cr, Fe and Co too low in energy beside many of their compounds, so one that has been made can seem unstable, most of all where that element is among its competing phases. In our tests, the formation energies of CoSb, Co₂P, Zr₂Co, HfCo₂, FeGe, FeSi and Cr₃Si lay about 0.1 to 0.2 eV per atom above measured ones, but those of Pt's alloys with Cr or Fe (CrPt₃, FePt, FePt₃ and Fe₃Pt) lay about as far below.", "r²SCAN can give a metal moments that are too large, or that the real one lacks, and can choose the wrong order."], "structure": {"cell": {"a": 9.04, "b": 5.225, "c": 13.154, "beta": 103.39}, "sites": [["Sc", "8f", 0.0424, 0.0799, 0.8893], ["Cr", "8f", 0.1087, 0.4068, 0.0763], ["Cr", "8f", 0.2296, 0.4213, 0.4237], ["Ga", "4e", 0, 0.4448, 0.25], ["Ga", "8f", 0.2369, 0.1522, 0.2513], ["C", "4c", 0.25, 0.25, 0], ["C", "8f", 0.0867, 0.2604, 0.4999]], "relaxed_in": "r²SCAN", "before_relaxation": {"source": "a calculated one from the Open Quantum Materials Database", "space_group": "C2/c", "cell": {"a": 9.031, "b": 5.227, "c": 13.08, "beta": 103.52}, "sites": [["Sc", "8f", 0.0406, 0.0798, 0.8863], ["Cr", "8f", 0.1077, 0.4051, 0.0735], ["Cr", "8f", 0.2311, 0.4217, 0.4265], ["Ga", "4e", 0, 0.4339, 0.25], ["Ga", "8f", 0.2413, 0.155, 0.2509], ["C", "4c", 0.25, 0.25, 0], ["C", "8f", 0.0868, 0.2605, 0.5]]}}, "values": {"formation_energy_eV_per_atom": -0.424, "energy_above_hull_meV_per_atom": 0, "cohesive_energy_eV_per_atom": 4.87, "band_gap_eV": 0.0, "states_at_fermi_level_per_eV_per_atom": 0.34, "unenhanced_sommerfeld_coefficient_mJ_per_K2_per_mol_of_atoms": 0.8, "density_g_per_cm3": 5.97, "volume_Å3_per_atom": 12.59, "magnetic_order": "antiferromagnetic", "kind_of_order_is_decided_in_this_method": true, "net_moment_μB_per_formula_unit": 0.0, "dimensions_of_bonding": 3, "is_polar": false, "nearest_neighbours_Å": {"Cr–C": 1.97, "Sc–C": 2.27, "Ga–Ga": 2.62}, "neighbours": {"Sc": "3 C at 2.27 Å, 8 Cr at 2.94 to 3.09 Å, 6 Ga at 3.02 to 3.33 Å and 2 Sc at 3.29 and 3.57 Å", "Cr1 and Cr2": "3 C at 1.97 to 2.00 Å, 5 Cr at 2.65 to 3.06 Å, 3 Ga at 2.68 to 2.71 Å and 4 Sc at 2.94 to 3.09 Å", "Ga1 and Ga2": "4 Ga at 2.62 to 2.63 Å, 4 Cr at 2.68 to 2.71 Å and 4 Sc at 3.02 to 3.33 Å", "C1 and C2": "4 Cr at 1.97 to 2.00 Å and 2 Sc at 2.27 Å [CCr₄Sc₂ octahedron, angles 83 to 101°]"}, "lowest_mixture_of_other_formulas": [{"formula": "Cr2GaC", "space_group": "P6_3/mmc", "share_of_atoms": 0.417, "formation_energy_eV_per_atom": -0.105, "structure_is_from": "the Materials Project"}, {"formula": "Sc2Cr2C3", "space_group": "C2/m", "share_of_atoms": 0.34, "formation_energy_eV_per_atom": -0.442, "structure_is_by_analogy": true}, {"formula": "ScGa2", "space_group": "Imma", "share_of_atoms": 0.208, "formation_energy_eV_per_atom": -0.624, "structure_is_from": "the Materials Project"}, {"formula": "Cr4Ga", "space_group": "I4/m", "share_of_atoms": 0.035, "formation_energy_eV_per_atom": -0.062, "structure_is_from": "Alexandria"}], "energy_above_that_mixture_meV_per_atom": -98}, "notes_on_the_results": {"notes": ["Through its 3 C, Sc shares edges with 1 Sc and 2 Cr, and corners with 1 Sc (Sc–C–Sc 180°) and 8 Cr. Through its 3 C, each Cr shares edges with 1 Sc and 2 Cr, and corners with 4 Sc and 5 Cr (Cr–C–Cr 96 to 180°). That count leaves out Ga.", "The formation energy is relative to hcp Sc (ferromagnetic in r²SCAN, unlike the real metal; the moments lower that metal by about 40 meV per Sc atom), antiferromagnetic bcc Cr, α-Ga and graphite.", "The relaxed crystal is itself among the listed phases, one from OQMD."]}, "run_times": {"relaxation_and_ground_state": ["The learned potential PET-OMat, first guess at the structure, which DFT may not use (24 atoms): 8 s on 4 vCPUs (Intel Xeon).", "r²SCAN single point (24 atoms, 36 k-points, spin-polarised): 67 s on 4 vCPUs (AMD EPYC).", "r²SCAN single point, 61 runs: from 12 s (24 atoms, 160 k-points, light settings) to 4.0 min (24 atoms, 160 k-points, spin-polarised, light settings) on 16 vCPUs, summing to 95 min.", "r²SCAN relaxation, 3 runs (spin-polarised): from 60 s (24 atoms, 147 k-points, 6 steps) to 1.9 min (48 atoms, 72 k-points, 6 steps) on 16 vCPUs (AMD EPYC), summing to 4.0 min.", "r²SCAN single point (48 atoms, 80 k-points, spin-polarised, light settings): 99 s on 16 vCPUs (AMD EPYC).", "r²SCAN single point with band energies (24 atoms, 297 k-points, bands at 203 k-points, spin-polarised): 2.5 min on 16 vCPUs (AMD EPYC).", "Together these used 28 vCPU-hours."]}}